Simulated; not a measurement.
{"formula": "CsKPtH2", "space_group": "R3m", "property": "band gap", "method": {"name": "HSE06, without phonons or spin–orbit coupling, but for the values that name the coupling", "program": "dft", "known_error": "In our tests on nine compounds of Pd, Pt or Ir without moments, none an oxide, fluoride or chloride, HSE06 missed the measured gap by 0.3 eV on average, either way."}, "notes": ["HSE06's band edges were sought on its k-mesh, at points where the ground state's bands lie at or near their edges, and where its own levels pointed to a narrower gap. So a place that symmetry doesn't fix is usually taken from those bands, and is only rough.", "The change that spin–orbit coupling makes to the gap is from HSE06 made self-consistent with it.", "Coordinates of k are in the reciprocal axes of the conventional cell."], "structure": {"cell": {"a": 5.254, "c": 17.54}, "sites": [["Cs", "3a", 0, 0, 0], ["K", "3a", 0, 0, 0.4896], ["Pt", "3a", 0, 0, 0.7421], ["H", "3a", 0, 0, 0.6465], ["H", "3a", 0, 0, 0.8354]], "relaxed_in": "r²SCAN+rVV10", "starting_structure": "a calculated one from the Open Quantum Materials Database"}, "values": {"band_gap_eV": 3.23, "gap_type": "indirect", "valence_top_at": "near k = (0.33, 0.33, 0)", "conduction_bottom_at": "near k = (0.02, 0.38, 0.08)", "least_direct_gap_eV": 3.4, "least_direct_gap_at": "near k = (0.02, 0.38, 0.08)", "band_gap_with_spin_orbit_eV": 3.0, "least_direct_gap_with_spin_orbit_eV": 3.1}, "ground_state": {"method": "r²SCAN+rVV10", "program": "dft", "energy_above_hull_meV_per_atom": 44, "band_gap_eV": 2.58, "band_gap_with_spin_orbit_eV": 2.08, "magnetic_order": "none"}, "run_times": {"this_property": ["HSE06 single point with band energies, 2 runs (5 atoms): 15 s (25 k-points, bands at 4 k-points) and 25 s (108 k-points, bands at 6 k-points) on 16 vCPUs (Intel Xeon).", "HSE06+SOC single point with band energies (5 atoms, 25 k-points, bands at 4 k-points): 49 s on 16 vCPUs (Intel Xeon).", "Together these used 24 vCPU-minutes."]}}